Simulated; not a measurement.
{"formula": "YNi4Sn", "space_group": "Cmmm", "property": "Mössbauer parameters", "of": {"nucleus": "119Sn"}, "method": {"name": "r²SCAN", "program": "our DFT code", "known_error": "In our tests its isomer shifts missed 27 measured ones by 0.12 mm/s on average, and its splittings were typically a quarter off, and too large for tin(II)."}, "notes": ["The parameters are for atoms at rest. Velocities are for the γ ray of 23.87 keV. The splitting has the sign of eQVzz, for the excited level's tabulated quadrupole moment Q of −132 mb (Stone, IAEA, INDC(NDS)-0833, 2021).", "The isomer shift is against CaSnO₃ or SnO₂, from the density at the nucleus by a straight line that is fitted to the measured shifts of 27 sites. How well it ranks similar crystals hasn't been tested.", "Spin–orbit coupling is left out, which can move the gradients at and beside Sn. In our tests it moved some heavy elements' by next to nothing, and Bi's in Bi₂Se₃ by over half."], "structure": {"cell": {"a": 5.008, "b": 8.818, "c": 4.074}, "sites": [["Y", "2a", 0, 0, 0], ["Ni", "4f", 0.25, 0.25, 0.5], ["Ni", "4i", 0, 0.3145, 0], ["Sn", "2c", 0.5, 0, 0.5]], "relaxed_in": "r²SCAN", "starting_structure": "a guess, made by putting other elements into another crystal's structure, and relaxing or resizing it with learned potentials"}, "values": {"sites": {"Sn": {"isomer_shift_mm_per_s": 1.49, "quadrupole_splitting_mm_per_s": 0.68, "Vzz_1e21_V_per_m2": -8.18, "asymmetry": 0.16, "Vzz_axis": "along b"}}}, "ground_state": {"method": "r²SCAN", "program": "our DFT code", "energy_above_hull_meV_per_atom": 19, "magnetic_order": "none"}, "repeats": [{"of": "a Mössbauer calculation", "report": ["Mössbauer parameters of ¹¹⁹Sn, by VASP in r²SCAN, for the crystal at rest and without moments. Every atom is held where it was in our DFT code's calculation of the quadrupole splitting.", "Sn: quadrupole splitting +0.63 mm/s, from Vzz = −7.63 along b and η = 0.09.", "Vzz is in 10²¹ V/m², and the splitting is for Q = −132 mb.", "Spin–orbit coupling is left out, which can move the gradients at and beside Sn.", "By ABINIT in r²SCAN, with every atom held where it was in our DFT code's calculation, the isomer shift of ¹¹⁹Sn is +1.50 mm/s at Sn. ABINIT freezes the core electrons, so it has a straight-line calibration of its own, which misses 27 measured sites by 0.12 mm/s on average.", "ABINIT's shift is for our DFT code's structure, and comes from a line of its own, fitted to nearly the same measured crystals. The number of sites follows from the structure, which the repeat holds, so it isn't checked."]}], "notes_on_the_results": {"notes": ["By Löwdin's projections, Sn's valence shell holds 1.39 s and 3.22 p electrons, of which the p orbital along the axis of Vzz holds 1.10 electrons, and the two across it 1.06 each on average. These counts move charge from anions to cations, so they compare only between sites with like neighbours, and to about 0.03 electron. In our tests an imbalance of under 0.2 electron followed the gradient poorly. In a few test crystals an s electron was worth about +3.6 mm/s of shift, and a p electron −0.4."]}, "run_times": {"this_property": ["Our DFT code, r²SCAN single point with electric field gradients (6 atoms, 4,352 k-points): 15 s on 16 vCPUs (AMD EPYC).", "Our DFT code, r²SCAN single point with electric field gradients (6 atoms, 2,160 k-points): 38 s on 4 vCPUs (AMD EPYC).", "Our DFT code, r²SCAN single point (6 atoms, 960 k-points): 33 s on 4 vCPUs (AMD EPYC).", "Together these used 8.7 vCPU-minutes."]}}